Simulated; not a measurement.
{"material": "amorphous Si₇₃Ba₁₇Al₁₀ oxynitride with 63% N", "family": "silicate glasses and oxynitrides", "design": {"base": "Si", "second": "Al", "second_percent": 10, "third": "Ba", "third_percent": 17, "fourth": null, "fourth_percent": 0, "nitrogen": 63}, "nominal_atomic_percent": {"Al": 4.25, "Ba": 7.22, "N": 36.23, "O": 21.28, "Si": 31.02}, "method": "One cell of this glass, which learned potentials quenched from the melt and DFT then relaxed. One cell's values scatter about the glass's. Springs kept the hot anions from pairing. So fast a quench leaves more disorder than a real glass has, and the composition may really crystallise or unmix. VASP then calculated the cells in r²SCAN+rVV10 at one k-point, without spin. A cell counts as relaxed if no force is over 0.15 eV/Å. A learned potential proposes how the ions follow a strain or a field, and directions in which it slides are pinned. That can leave one cell's modulus a fifth too high. The moduli are Voigt's averages, an upper bound. Neighbours are counted within 1.32 times the cation's usual distance to its three nearest anions, and their means are over the cations. The mean bond length averages each kind of bond's median. The formation energy is from the elements' crystals and molecules, whose runs had their own cutoff and k-meshes, with no correction. The electrons' responses are plain r²SCAN's. The spectrum is of independent electrons on a finer mesh, with the empty bands raised by HSE06's shift. Tauc's line is fitted where α is 30,000 to 200,000 per cm, and no gap is given where it ends well below the cells' lowest transitions. The index is at 633 nm, from ε∞ in a finite field, with that spectrum's dispersion.", "check_against_measurements": {"summary": "Against measurements on dense films and bulk glasses of oxides and oxynitrides, this method's mean error, and its root-mean-square error in a change, were: density 1% low and 5% (45 cases); Young's modulus 18% low and 21% (29 cases); index 1% high and 3% (34 cases); dielectric constant κ 3% low and 37% (76 cases); Tauc gap 13% low and 23% (31 cases, and 1 with no value). Over amorphous materials of all sorts, they were 1% high and 2% for 50 bond lengths, and 1% high and 13% for 53 coordination numbers. No formation energy or thermal conductivity was compared.", "properties": {"density": {"bar": "met", "least_change_taken_as_resolved": "12%"}, "Young's modulus": {"bar": "missed, with an error in a change of 21% (23% among films), against a bar of 11% and 64% for predicting no change", "least_change_taken_as_resolved": "26%"}, "refractive index": {"bar": "missed, with an error in a change of 4.1% among films, against a bar of 3.5% and 19% for predicting no change", "least_change_taken_as_resolved": "7%"}, "dielectric constant κ": {"bar": "missed, with an error in a change of 37% (45% among films), against a bar of 15% and 90% for predicting no change", "least_change_taken_as_resolved": "57%"}, "Tauc gap": {"bar": "missed, with an error in a change of 23%, against a bar of 9% and 39% for predicting no change", "least_change_taken_as_resolved": "26%"}, "mean bond length": {"bar": "missed, with an error in a change of 2.7% among films, against a bar of 2% and 22% for predicting no change", "least_change_taken_as_resolved": "4%"}, "mean coordination number": {"bar": "missed, with an error in a change of 13% (15% among films), against a bar of 10% and 69% for predicting no change", "least_change_taken_as_resolved": "17%"}}}, "atoms_in_the_cell": {"Al": 5, "Ba": 8, "N": 37, "O": 22, "Si": 31}, "density_g_per_cm3": 3.547, "youngs_modulus_gpa": 117.596, "mean_coordination": 4.659, "mean_bond_length_angstrom": 2.084, "formation_energy_ev_per_atom": -1.853, "static_dielectric_constant": 9.73, "refractive_index": 1.872, "tauc_gap_ev": 4.725, "bulk_modulus_gpa": 82.302, "shear_modulus_gpa": 46.596, "electronic_dielectric_constant": 3.413, "hse06_gap_between_levels_at_gamma_ev": 4.311, "failures": [], "structure_from_the_learned_potential": {"cubic_cell_side_angstrom": 11.183, "positions_angstrom": {"Al": [[1.679, 9.931, 5.004], [10.661, 4.389, 8.846], [7.521, 8.541, 6.176], [3.642, 7.826, 3.499], [3.315, 5.99, 5.697]], "Ba": [[8.557, 3.111, 3.968], [4.411, 4.197, 2.962], [8.214, 4.771, 0.562], [6.377, 5.769, 7.925], [7.377, 8.057, 2.165], [3.626, 2.556, 7.619], [4.186, 9.199, 7.646], [10.255, 10.96, 1.338]], "N": [[9.874, 9.913, 8.102], [0.715, 8.498, 0.772], [6.362, 1.947, 1.972], [1.618, 6.404, 10.115], [3.763, 1.896, 0.883], [5.48, 4.018, 0.18], [10.847, 7.482, 6.384], [8.659, 8.743, 4.67], [1.238, 2.288, 1.13], [9.033, 0.282, 3.681], [3.274, 9.244, 4.513], [11.13, 9.859, 4.564], [0.846, 5.87, 1.826], [1.95, 10.883, 1.846], [11.04, 7.371, 3.531], [8.118, 8.983, 10.335], [7.6, 10.623, 6.219], [8.294, 7.774, 7.612], [1.031, 4.819, 7.83], [2.579, 6.911, 7.247], [2.915, 8.96, 10.734], [10.518, 1.532, 10.551], [2.158, 2.246, 9.705], [0.998, 2.578, 5.985], [8.305, 0.877, 8.68], [10.006, 0.787, 6.234], [3.869, 5.055, 9.042], [0.878, 0.484, 8.108], [10.67, 2.564, 8.313], [5.91, 1.414, 7.598], [6.459, 1.66, 4.746], [2.606, 6.435, 4.056], [1.026, 8.689, 8.823], [6.012, 7.684, 5.89], [2.775, 4.438, 0.372], [2.477, 0.399, 5.237], [11.155, 4.301, 10.766]], "O": [[1.369, 9.444, 6.702], [6.709, 10.44, 3.437], [3.441, 8.42, 1.816], [0.215, 1.276, 3.912], [2.527, 2.243, 3.367], [4.969, 5.406, 5.422], [2.773, 4.348, 5.887], [5.22, 7.072, 3.332], [0.477, 4.964, 4.796], [9.509, 7.077, 1.233], [7.222, 5.651, 4.03], [9.519, 5.229, 7.688], [6.073, 10.45, 9.253], [4.473, 6.533, 0.209], [10.091, 7.307, 9.138], [8.697, 3.505, 9.672], [4.48, 0.374, 3.28], [5.003, 10.845, 5.796], [5.612, 8.953, 0.321], [5.715, 7.901, 9.194], [9.713, 2.94, 1.595], [6.117, 1.577, 10.387]], "Si": [[6.009, 6.498, 4.708], [1.637, 1.692, 4.615], [2.195, 9.434, 1.139], [10.992, 7.272, 1.767], [2.463, 1.302, 1.909], [4.206, 8.111, 0.3], [6.48, 9.042, 10.035], [1.155, 7.846, 7.238], [5.471, 2.32, 0.561], [1.022, 6.065, 3.622], [9.014, 8.585, 8.998], [2.517, 2.775, 0.054], [8.033, 10.373, 4.421], [0.675, 1.641, 9.402], [1.182, 4.294, 6.175], [4.224, 4.98, 10.735], [9.711, 6.82, 7.562], [1.443, 8.067, 10.35], [6.558, 0.838, 9.016], [3.892, 10.815, 4.601], [10.924, 2.851, 0.549], [0.395, 10.058, 8.055], [0.057, 1.629, 7.022], [10.388, 0.2, 4.613], [6.065, 0.913, 3.255], [8.907, 11.134, 7.321], [2.354, 5.714, 8.604], [9.313, 2.072, 9.35], [10.357, 8.34, 4.786], [1.267, 5.266, 0.239], [6.242, 0.722, 6.122]]}}, "structure_relaxed_by_dft": {"cubic_cell_side_angstrom": 11.167, "positions_angstrom": {"Al": [[1.672, 9.913, 4.968], [10.63, 4.38, 8.838], [7.489, 8.523, 6.165], [3.661, 7.819, 3.497], [3.315, 5.975, 5.694]], "Ba": [[8.585, 3.144, 4.002], [4.38, 4.19, 2.945], [8.2, 4.779, 0.562], [6.385, 5.688, 7.926], [7.374, 8.077, 2.165], [3.574, 2.52, 7.576], [4.186, 9.163, 7.631], [10.375, 10.921, 1.403]], "N": [[9.858, 9.886, 8.084], [0.742, 8.49, 0.763], [6.337, 2.02, 2.017], [1.625, 6.395, 10.091], [3.768, 1.889, 0.888], [5.475, 4.002, 0.145], [10.817, 7.468, 6.352], [8.626, 8.741, 4.663], [1.242, 2.261, 1.131], [8.995, 0.283, 3.678], [3.292, 9.245, 4.51], [11.105, 9.847, 4.516], [0.843, 5.866, 1.81], [1.986, 10.849, 1.874], [11.021, 7.368, 3.516], [8.125, 8.943, 10.308], [7.564, 10.607, 6.227], [8.271, 7.741, 7.586], [1.01, 4.81, 7.811], [2.565, 6.892, 7.228], [2.935, 8.948, 10.704], [10.496, 1.523, 10.552], [2.153, 2.227, 9.687], [0.96, 2.586, 5.965], [8.291, 0.876, 8.667], [9.975, 0.781, 6.224], [3.854, 5.031, 9.003], [0.875, 0.482, 8.089], [10.641, 2.552, 8.306], [5.896, 1.45, 7.628], [6.465, 1.685, 4.776], [2.602, 6.443, 4.055], [1.03, 8.679, 8.803], [5.967, 7.683, 5.888], [2.774, 4.42, 0.357], [2.439, 0.408, 5.226], [11.148, 4.285, 10.739]], "O": [[1.354, 9.42, 6.663], [6.662, 10.452, 3.446], [3.47, 8.399, 1.807], [0.194, 1.276, 3.885], [2.513, 2.265, 3.367], [4.969, 5.381, 5.414], [2.757, 4.335, 5.866], [5.233, 7.042, 3.318], [0.462, 4.957, 4.769], [9.494, 7.099, 1.221], [7.265, 5.667, 4.075], [9.477, 5.187, 7.656], [6.078, 10.419, 9.221], [4.481, 6.51, 0.194], [10.087, 7.26, 9.092], [8.664, 3.496, 9.669], [4.458, 0.44, 3.306], [4.958, 10.892, 5.831], [5.629, 8.948, 0.322], [5.709, 7.862, 9.199], [9.705, 2.966, 1.612], [6.155, 1.527, 10.435]], "Si": [[6.008, 6.486, 4.714], [1.61, 1.707, 4.599], [2.23, 9.41, 1.132], [10.982, 7.274, 1.755], [2.487, 1.295, 1.921], [4.228, 8.092, 0.271], [6.489, 9.018, 10.015], [1.138, 7.824, 7.216], [5.475, 2.319, 0.573], [1.023, 6.066, 3.605], [9.014, 8.551, 8.963], [2.519, 2.755, 0.051], [7.99, 10.37, 4.426], [0.664, 1.63, 9.394], [1.16, 4.293, 6.154], [4.214, 4.963, 10.697], [9.684, 6.781, 7.515], [1.46, 8.058, 10.324], [6.554, 0.836, 9.026], [3.873, 10.828, 4.612], [10.909, 2.844, 0.556], [0.396, 10.041, 8.022], [0.041, 1.623, 7.009], [10.353, 0.201, 4.604], [6.054, 0.959, 3.285], [8.884, 11.11, 7.318], [2.339, 5.695, 8.577], [9.292, 2.063, 9.357], [10.323, 8.331, 4.769], [1.271, 5.255, 0.224], [6.228, 0.753, 6.15]]}}, "run_times": ["melt and quench on the learned potential PET-MAD-S 1.6 (with VASP's single points, to correct its pressure), 6 runs (99 to 103 atoms): 6,977 to 12,894 s each on 4 vCPUs (AMD EPYC).", "r²SCAN+rVV10 relaxation in VASP, 6 runs (99 to 103 atoms): 420 to 992 s each on 16 vCPUs (AMD EPYC, Intel Xeon).", "r²SCAN response to a field in VASP, 4 runs (99 to 103 atoms): 1,147 to 1,786 s each on 16 vCPUs (AMD EPYC).", "r²SCAN+rVV10 force constants in VASP, 4 runs (99 to 103 atoms): 534 to 772 s each on 16 vCPUs (AMD EPYC).", "r²SCAN+rVV10 elastic constants in VASP, 6 runs (99 to 103 atoms): 680 to 1,007 s each on 16 vCPUs (AMD EPYC, Intel Xeon).", "HSE06 levels in VASP, 4 runs (99 to 103 atoms): 141 to 213 s each on 16 vCPUs (AMD EPYC, Intel Xeon).", "r²SCAN optical spectrum in VASP, 4 runs (99 to 103 atoms): 518 to 765 s each on 16 vCPUs (AMD EPYC, Intel Xeon)."]}